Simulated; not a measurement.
{"stack_from_the_bottom_up": "Mo(110) | PtAl2(110)", "subject": "The electrical resistance and the adhesion of a clean, sharp join of two conductors, as at the floor of a via in a chip's wiring.", "series": ["Sharp joins with Mo(110) (what changes is the other conductor, and with it the match of the lattices)", "Sharp joins with PtAl2(110) (what changes is the other conductor, and with it the match of the lattices)"], "method": {"structure": "Plane-wave PAW r²SCAN in our DFT code, at 0 K, with a smooth cutoff centred on 570 eV and no spin–orbit coupling. The slab has 133 atoms and 98 Å², with vacuum beyond it and a dipole correction. Its crystals share one plane lattice, at which each bulk was relaxed along the normal. Each lead's outer planes keep that bulk's spacing, and the upper ones move as one block. The rest was relaxed with 8 k-points in the plane and 0.2 eV of Gaussian smearing, without spin.", "search": "The learned potentials PET-MAD-XS and PET-MAD proposed forms, in 450 relaxations and short anneals. Those varied each crystal's translation and twin, and the number of each lead's atoms at its face (by whole formula units), which come from or go to its bulk. 2 of 2 independent searches ended within 0.01 J/m² of PET-MAD's lowest. r²SCAN relaxed 6 forms, and the lowest that kept both leads' crystals whole is given. The faces, their terminations and orientation, and the repeat were chosen, and not searched. The interfaces were kept sharp, so mixing and reaction weren't tried.", "resistance": "Landauer transmission at zero bias between two semi-infinite perfect crystals, from plane-wave PAW DFT in our DFT code, in r²SCAN, PBEsol, LAK (the meta-GGA of Lebeda, Aschebrock and Kümmel) and PBEsol+SOC (with spin–orbit coupling), all on one structure. The junction's potential comes from a slab of 263 atoms, with about 15 Å or more of each crystal, k-points that span 38 Å or more, a Gaussian smearing of 0.1 eV and no search for lower electronic states. Each crystal's potential comes from a bulk run of its own. The plane waves fade out smoothly around 570 eV in r²SCAN, 330 eV in PBEsol, 570 eV in LAK and 330 eV in PBEsol+SOC. The conductance per area, G, is averaged over the electrons' energies at 300 K, with the atoms at rest, and is summed over 52 inequivalent k-points in r²SCAN, on a fixed mesh of 10×10. With G₁ and G₂ the perfect crystals' ballistic conductances, the specific resistance is 1/G − (1/G₁ + 1/G₂)/2, a formula that takes the arriving electrons' directions to be randomised. 1 fΩ m² is 10⁻¹⁵ Ω m².", "adhesion": "The work of adhesion parts two materials. A bare lead is left with a perfect, pure face, for which any atoms come from or go to its bulk. Each half keeps the stack's plane lattice, and was shaken and relaxed by r²SCAN, with no search for reconstructions. The energies are single points with 20 k-points and 0.15 eV of smearing, extrapolated to none, each with a search for lower electronic states, which tries other magnetic orders in r²SCAN only. PBEsol and RPBE use r²SCAN's structures, scaled evenly to their own mean volume of the two leads."}, "checks_and_errors": {"resistance": "This method missed its lab check. On sharp joins of 27 pairs of elemental metals, the main method differed from the resistances measured in cold, mostly sputtered multilayers by a factor of 1.8 on average, with 16 too high, and several off by over threefold. A magnet counted by a quarter of the sum of its two spins' resistances. Without the 4 pairs that mix most in those samples the mean factor was 1.6. Where two pairs' measurements differ by over 75%, it ordered them rightly 83% of the time. Through a layer of h-BN it was many orders of magnitude under the one measurement, whose transferred sheet may not have been in clean contact. We found no usable measurement for a conducting liner, a residue or a compound's join. As a second code, SIESTA with TBtrans repeated 88 of our smaller junctions in PBEsol, on the same structures and by the same formula. Of those, 53 had a liner or residue, and 81 were drawn at random. It gave no result on 2 more. It hadn't finished 2 more. Our DFT code's whole resistance differed from SIESTA's by a median 1.9%, and by at most 17%.", "adhesion": "Works of adhesion missed our lab check, on 12 similar pairs, nearly all with Cu. Clean cells at 0 K differed from the measurements, most of which were made hot, by 99% of their size on average (10 too high).", "our_tests_of_these_stacks": "In 12 stacks, longer leads with refined k-points moved the resistance by under 4%, but by 9% through graphene. In eight, denser k-points moved the work by under 1%. Relaxing 4 Å more of each lead moved the work by up to 3%, and the resistance by up to 4% in six joins and by 5, 9 and 21% through three crystalline films. In 12 joins drawn at random, a search of twice the effort from another seed found a form over 0.01 J/m² lower once, by 0.02 J/m². Another orientation can change both values far more. ", "limits": "A real join is often rough, mixed or contaminated. A small repeat has no widely spaced misfit dislocations, and fixes the crystals' orientation and strain."}, "layers_in_r²SCAN": {"lower Mo": {"crystal": "bcc", "surface_cells": 14, "principal_strains_in_the_plane_percent": [2.5, -2.2], "strain_along_the_normal_percent": -0.3}, "upper PtAl2": {"crystal": "fluorite", "surface_cells": 4, "principal_strains_in_the_plane_percent": [2.3, -2.4], "strain_along_the_normal_percent": 0.3, "least_angle_between_its_closest_rows_and_those_of_the_crystal_below_deg": 14}, "atoms_added_to_the_lower_and_the_upper_lead's_perfect_face": [0, 3]}, "resistance": {"by_method": {"r²SCAN": {"specific_resistance_fOhm_m2": 1.62, "conductance_per_fOhm_m2": 0.3835, "perfect_crystal's_ballistic_conductance_per_fOhm_m2": {"lower Mo": 1.16, "upper PtAl2": 0.902}, "percent_of_channels_reflected": {"lower Mo": 67.0, "upper PtAl2": 57.5}, "percent_that_must_reflect_for_want_of_a_channel_at_the_same_wavevector_of_this_cell": {"lower Mo": 23.0, "upper PtAl2": 0.0}, "change_in_the_resistance_on_every_other_k_point_percent": -0.3}, "PBEsol": {"specific_resistance_fOhm_m2": 1.56, "conductance_per_fOhm_m2": 0.3953, "perfect_crystal's_ballistic_conductance_per_fOhm_m2": {"lower Mo": 1.22, "upper PtAl2": 0.899}, "percent_of_channels_reflected": {"lower Mo": 67.5, "upper PtAl2": 56.0}, "percent_that_must_reflect_for_want_of_a_channel_at_the_same_wavevector_of_this_cell": {"lower Mo": 26.0, "upper PtAl2": 0.0}, "change_in_the_resistance_on_every_other_k_point_percent": 0.3}, "LAK": {"specific_resistance_fOhm_m2": 1.69, "conductance_per_fOhm_m2": 0.3716, "perfect_crystal's_ballistic_conductance_per_fOhm_m2": {"lower Mo": 1.12, "upper PtAl2": 0.901}, "percent_of_channels_reflected": {"lower Mo": 66.8, "upper PtAl2": 58.7}, "percent_that_must_reflect_for_want_of_a_channel_at_the_same_wavevector_of_this_cell": {"lower Mo": 20.0, "upper PtAl2": 1.0}, "change_in_the_resistance_on_every_other_k_point_percent": -1.2}, "PBEsol+SOC": {"specific_resistance_fOhm_m2": 1.61, "conductance_per_fOhm_m2": 0.3827, "perfect_crystal's_ballistic_conductance_per_fOhm_m2": {"lower Mo": 1.2, "upper PtAl2": 0.86}, "percent_of_channels_reflected": {"lower Mo": 68.1, "upper PtAl2": 55.5}, "percent_that_must_reflect_for_want_of_a_channel_at_the_same_wavevector_of_this_cell": {"lower Mo": 28.0, "upper PtAl2": 0.0}, "change_in_the_resistance_on_every_other_k_point_percent": -0.1}}, "range_across_methods_as_percent_of_their_mean": 7.8, "what_it_adds_to_a_via_of_10_by_10_nm_in_r²SCAN_ohm": 16.2, "specific_resistance_if_the_join_scattered_every_electron_at_random_from_r²SCAN's_leads_fOhm_m2": 0.985}, "adhesion": {"lower Mo | upper PtAl2": {"work_of_adhesion_J_m2": {"r²SCAN": 3.33, "PBEsol": 3.58, "RPBE": 2.77}, "work_functions_of_the_parted_faces_in_r²SCAN_eV": {"lower half": 4.5, "upper half": 4.53}}}, "other_low_forms": [{"r²SCAN_energy_over_the_given_form_J_m2": 0.007, "r²SCAN_specific_resistance_fOhm_m2": 1.67}], "with_copper_for_comparison": {"Cu(111) | Mo(110)": {"specific_resistance_fOhm_m2": {"r²SCAN": 1.46, "PBEsol": 1.39, "LAK": 1.53}, "work_of_adhesion_J_m2": {"r²SCAN": 3.58, "PBEsol": 3.82, "RPBE": 2.85}}, "Cu(111) | PtAl2(110)": {"specific_resistance_fOhm_m2": {"r²SCAN": 0.442, "PBEsol": 0.44, "LAK": 0.441, "PBEsol+SOC": 0.475}, "work_of_adhesion_J_m2": {"r²SCAN": 2.57, "PBEsol": 2.71, "RPBE": 1.91}}}, "bonds_and_charges_in_r²SCAN": {"lower Mo | upper PtAl2": {"spacing_of_the_two_first_layers_A": 2.32, "their_ranges_of_heights_A": [0.19, 0.4], "pairs_of_the_two_materials": {"Mo-Al": {"shortest_A": 2.54, "within_3.19_A": {"per_nm2": 28.4, "mean_A": 2.84}}, "Mo-Pt": {"shortest_A": 2.68, "within_3.37_A": {"per_nm2": 15.2, "mean_A": 2.96}}}, "atoms_at_the_interface": {"lower Mo": {"Mo": {"atoms": 14, "mean_bader_charge_e": -0.09}}, "upper PtAl2": {"Al": {"atoms": 10, "mean_bader_charge_e": 1.63}, "Pt": {"atoms": 5, "mean_bader_charge_e": -3.04}}}}, "the leads' deeper relaxed planes": {"lower Mo": {"Mo": {"atoms": 28, "mean_bader_charge_e": 0.02}}, "upper PtAl2": {"Al": {"atoms": 16, "mean_bader_charge_e": 2.02}, "Pt": {"atoms": 8, "mean_bader_charge_e": -4.1}}}, "net_bader_charge_e_per_nm2": {"lower Mo": -1.0, "upper PtAl2": 1.0}}, "structure": {"about": "The relaxed slab. Its first 28 atoms and its next 24 are perfect crystal, which the lower and the upper lead continue.", "cell_A": [[10.2796, 0.0, 0.0], [-3.867, 9.5785, 0.0], [0.0, 0.0, 33.0]], "atoms_A": [["Mo", 0.727, 5.473, 8.721], ["Mo", 3.388, 6.158, 8.721], ["Mo", 6.049, 6.842, 8.721], ["Mo", -1.57, 7.526, 8.721], ["Mo", 1.091, 8.21, 8.721], ["Mo", 3.752, 8.894, 8.721], ["Mo", 0.0, 0.0, 8.721], ["Mo", 2.661, 0.684, 8.721], ["Mo", 5.322, 1.368, 8.721], ["Mo", 7.982, 2.053, 8.721], ["Mo", 0.364, 2.737, 8.721], ["Mo", 3.024, 3.421, 8.721], ["Mo", 5.685, 4.105, 8.721], ["Mo", -1.934, 4.789, 8.721], ["Mo", 1.876, 4.447, 6.5], ["Mo", 4.537, 5.131, 6.5], ["Mo", 7.198, 5.816, 6.5], ["Mo", -0.421, 6.5, 6.5], ["Mo", 2.24, 7.184, 6.5], ["Mo", 4.9, 7.868, 6.5], ["Mo", -2.718, 8.552, 6.5], ["Mo", -0.058, 9.236, 6.5], ["Mo", 6.47, 0.342, 6.5], ["Mo", 9.131, 1.026, 6.5], ["Mo", 1.512, 1.71, 6.5], ["Mo", 4.173, 2.395, 6.5], ["Mo", 6.834, 3.079, 6.5], ["Mo", -0.785, 3.763, 6.5], ["Al", -0.35, 6.519, 24.056], ["Al", 6.723, 1.73, 24.056], ["Al", 3.187, 4.124, 24.056], ["Al", 6.393, 8.914, 24.056], ["Al", 8.319, 4.096, 24.056], ["Al", 1.246, 8.885, 24.056], ["Al", 1.576, 1.701, 24.056], ["Al", 4.783, 6.49, 24.056], ["Pt", 5.753, 4.11, 24.056], ["Pt", -1.32, 8.899, 24.056], ["Pt", 9.29, 1.715, 24.056], ["Pt", 2.216, 6.505, 24.056], ["Al", 3.022, 7.716, 26.151], ["Al", -0.185, 2.927, 26.151], ["Al", 6.558, 5.322, 26.151], ["Al", 3.352, 0.532, 26.151], ["Al", 1.411, 5.293, 26.151], ["Al", 8.484, 0.504, 26.151], ["Al", 4.948, 2.898, 26.151], ["Al", -2.126, 7.688, 26.151], ["Pt", -1.155, 5.307, 26.151], ["Pt", 5.918, 0.518, 26.151], ["Pt", 2.382, 2.913, 26.151], ["Pt", 5.588, 7.702, 26.151], ["Mo", -2.75, 8.597, 15.357], ["Mo", -0.012, 9.204, 15.345], ["Mo", 6.526, 0.356, 15.287], ["Mo", 9.113, 1.08, 15.272], ["Mo", 1.488, 1.693, 15.407], ["Mo", 4.135, 2.311, 15.412], ["Mo", 6.803, 3.114, 15.461], ["Mo", -0.796, 3.799, 15.268], ["Mo", 1.898, 4.428, 15.297], ["Mo", 4.615, 5.071, 15.404], ["Mo", 7.232, 5.893, 15.403], ["Mo", -0.432, 6.512, 15.35], ["Mo", 2.233, 7.136, 15.412], ["Mo", 4.831, 7.883, 15.33], ["Mo", -1.567, 7.535, 13.179], ["Mo", 1.095, 8.212, 13.163], ["Mo", 3.742, 8.883, 13.139], ["Mo", 0.001, -0.005, 13.143], ["Mo", 2.659, 0.69, 13.166], ["Mo", 5.334, 1.366, 13.167], ["Mo", 7.975, 2.07, 13.148], ["Mo", 0.382, 2.739, 13.131], ["Mo", 3.028, 3.413, 13.163], ["Mo", 5.694, 4.102, 13.211], ["Mo", -1.94, 4.792, 13.156], ["Mo", 0.726, 5.492, 13.152], ["Mo", 3.395, 6.14, 13.164], ["Mo", 6.037, 6.846, 13.171], ["Mo", -0.424, 6.499, 10.949], ["Mo", 2.24, 7.182, 10.939], ["Mo", 4.899, 7.863, 10.942], ["Mo", -2.72, 8.553, 10.939], ["Mo", -0.057, 9.238, 10.945], ["Mo", 6.47, 0.344, 10.943], ["Mo", 9.128, 1.028, 10.935], ["Mo", 1.516, 1.71, 10.946], ["Mo", 4.176, 2.398, 10.955], ["Mo", 6.828, 3.085, 10.942], ["Mo", -0.784, 3.765, 10.937], ["Mo", 1.881, 4.448, 10.933], ["Mo", 4.533, 5.131, 10.948], ["Mo", 7.193, 5.816, 10.952], ["Al", 0.117, 2.88, 17.639], ["Al", 3.339, 8.46, 17.666], ["Al", 2.991, 0.733, 17.622], ["Al", 6.43, 5.174, 17.896], ["Al", 7.942, 1.883, 17.528], ["Al", 0.94, 5.468, 17.573], ["Al", -1.92, 7.419, 17.641], ["Al", 4.944, 3.148, 17.87], ["Pt", 5.671, 0.852, 17.788], ["Pt", -1.464, 4.857, 17.667], ["Pt", 5.76, 7.508, 17.817], ["Pt", 2.513, 3.288, 17.73], ["Al", 3.174, 4.186, 19.983], ["Al", 6.426, 8.824, 19.963], ["Al", 6.7, 1.732, 19.969], ["Al", -0.42, 6.438, 19.798], ["Al", 1.641, 1.772, 19.815], ["Al", 4.806, 6.528, 19.974], ["Al", 1.261, 8.987, 19.912], ["Al", 8.308, 4.026, 19.953], ["Pt", 9.342, 1.652, 19.703], ["Pt", 2.226, 6.571, 19.703], ["Pt", -1.317, 8.89, 19.753], ["Pt", 5.741, 4.113, 20.067], ["Al", 6.583, 5.364, 22.055], ["Al", 3.3, 0.525, 21.922], ["Al", -0.183, 2.882, 21.896], ["Al", 3.013, 7.705, 21.918], ["Al", 4.921, 2.86, 22.06], ["Al", -2.073, 7.69, 21.923], ["Al", 8.496, 0.523, 21.912], ["Al", 1.413, 5.341, 21.889], ["Pt", 2.365, 2.921, 21.979], ["Pt", 5.592, 7.726, 22.02], ["Pt", 5.908, 0.497, 22.001], ["Pt", -1.133, 5.293, 21.963], ["Pt", 0.6, 7.935, 17.699], ["Al", -0.005, 0.279, 17.5], ["Al", 3.547, 5.813, 17.59]]}, "run_times": ["r²SCAN relaxation of a bulk crystal, in our DFT code (1 atoms): 5 s on 8 vCPUs (AMD EPYC).", "r²SCAN relaxation of a bulk crystal, in our DFT code (3 atoms): 19 s on 16 vCPUs (Intel Xeon).", "r²SCAN relaxation of the bulk crystals on their common plane lattice, in our DFT code (3 atoms): 127 s on 16 vCPUs (Intel Xeon).", "search for the stack's forms with the learned potentials PET-MAD-XS and PET-MAD, 2 runs (133 atoms): 773 to 892 s each on 16 vCPUs (AMD EPYC).", "r²SCAN relaxation of the stack, in our DFT code, 6 runs (130 to 133 atoms): 496 to 1,556 s each on 16 vCPUs (AMD EPYC, Intel Xeon).", "r²SCAN single point of a strained bulk crystal, in our DFT code (3 atoms): 427 s on 16 vCPUs (Intel Xeon).", "r²SCAN single point, in our DFT code, 3 runs (70 to 133 atoms): 45 to 71 s each on one H100.", "r²SCAN relaxation of one of the parted halves, in our DFT code, 2 runs (60 to 70 atoms): 90 to 155 s each on 16 vCPUs (Intel Xeon).", "r²SCAN single point, in our DFT code, in which at least one calculation stopped for want of memory: 865 s on 16 vCPUs (Intel Xeon).", "PBEsol relaxation of a bulk crystal, in our DFT code (1 atoms): 7 s on 8 vCPUs (AMD EPYC).", "PBEsol relaxation of a bulk crystal, in our DFT code (3 atoms): 12 s on 16 vCPUs (AMD EPYC).", "PBEsol single point, in our DFT code, in which at least one calculation stopped for want of memory: 137 s on 16 vCPUs (AMD EPYC).", "PBEsol single point, in our DFT code, 2 runs (70 to 133 atoms): 27 to 44 s each on one H100.", "RPBE relaxation of a bulk crystal, in our DFT code (1 atoms): 7 s on 8 vCPUs (AMD EPYC).", "RPBE relaxation of a bulk crystal, in our DFT code (3 atoms): 20 s on 16 vCPUs (Intel Xeon).", "RPBE single point, in our DFT code, in which at least one calculation stopped for want of memory: 204 s on 16 vCPUs (AMD EPYC).", "RPBE single point, in our DFT code, 2 runs (70 to 133 atoms): 30 to 45 s each on one H100.", "r²SCAN single point, in our DFT code (60 atoms): 1,222 s on 16 vCPUs (Intel Xeon).", "PBEsol single point, in our DFT code (60 atoms): 311 s on 16 vCPUs (AMD EPYC).", "RPBE single point, in our DFT code (60 atoms): 341 s on 16 vCPUs (AMD EPYC).", "PBEsol single point of a strained bulk crystal, in our DFT code (3 atoms): 248 s on 16 vCPUs (Intel Xeon).", "RPBE single point of a strained bulk crystal, in our DFT code (3 atoms): 225 s on 16 vCPUs (AMD EPYC).", "r²SCAN transmission in our DFT code, 2 runs (263 atoms): 166 to 182 s each on one H100.", "PBEsol transmission in our DFT code (263 atoms): 95 s on one H100.", "LAK transmission in our DFT code (263 atoms): 177 s on one H100.", "PBEsol+SOC transmission in our DFT code (263 atoms): 709 s on one H100."]}